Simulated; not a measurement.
{"formula": "GaAl3As4", "space_group": "P-43m", "property": "a calculation that gave no result", "of": {"calculation": "a search for hops in a learned potential", "settings": {"ion": "As", "by": "interstitial"}}, "method": {"name": "a search for hops in a learned potential, for the crystal as relaxed in r²SCAN", "program": "UPET 0.3.1, and the DFT code"}, "notes": ["The remaining notes are on the crystal's structure and ground state.", "The gap in r²SCAN is typically 20 to 30% too narrow, by our tests."], "structure": {"cell": {"a": 5.677}, "sites": [["Ga", "1a", 0, 0, 0], ["Al", "3c", 0, 0.5, 0.5], ["As", "4e", 0.2504, 0.2504, 0.2504]], "relaxed_in": "r²SCAN", "starting_structure": "an ordered model of a disordered alloy, made by putting other elements into a structure from the Materials Project or the Crystallography Open Database and relaxing it with the learned potential PET-OMat"}, "ground_state": {"method": "r²SCAN", "program": "dft", "energy_above_hull_meV_per_atom": 3, "magnetic_order": "none"}, "notes_on_the_results": {"notes": ["No barrier is given for interstitial As, since the search in the learned potential failed to reach the saddle of a hop that may decide the barrier, and a second search, in PET-OMat, gave no sound path either. So DFT had no sound path to calculate. The search ran in the learned potential PET-MAD, in a supercell of 64 atoms that repeats every 11.4 Å, with the crystal's lattice held. The interstitial and its saddles were then relaxed again in a cell of 256 atoms (19.7 Å), whose energies are given. The potential has no notion of charge. The interstitial can rest in several forms. Form A is a pair of As atoms 2.37 Å apart that share one As site. Form B, which is 0.07 eV lower, is at (0.12, 0.12, 0.80), with 1 Ga at 2.30 Å and 2 As at 2.45 Å (1 atom of Ga has moved 1.0 Å). Form C, which is 0.36 eV higher, is a pair of As atoms 2.34 Å apart that share one As site. Form D, which is 0.36 eV higher, is at (0.22, 0.30, 0.54), with 1 As at 2.31 Å and 2 Al at 2.32 to 2.57 Å. Energies are counted from the interstitial's lowest form. The interstitial's lowest hops are one from form A to form A, of 1.77 Å along ⟨110⟩, with its saddle at 0.46 eV; one from form B to form B, of 2.29 Å, at 0.46 eV; one from form B to form A, in which 2 atoms move together, by 1.41 and 1.27 Å, at 0.47 eV; one from form A to form D, in which 2 atoms move together, by 1.65 and 1.26 Å, at 0.48 eV; one from form A to form D, in which 2 atoms move together, by 1.31 and 1.26 Å, at 0.58 eV. Of 32 candidate hops, 12 were followed to a saddle. As the potential relaxes them, without DFT, the hops that it followed to a saddle cross the crystal in all three directions at 0.62 eV, which is at best an upper limit. That figure doesn't count as a value. As the potential relaxes it, a form of the interstitial has equivalent places 0.7 Å apart, which the search counts as one. No saddle was sought for the step between them, so if the path needs that step, the barrier may be higher. Halfway along, and roughly relaxed by the potential in the smaller cell, 3 hops whose saddles weren't reached lie at 0.17 eV (though its saddle is probably over 0.39), 0.48 eV and 0.51 eV. The search broke down there, so that is no result. Their bands had their highest images at 5.85 eV, 20.09 eV and 3.32 eV when given up, which is no result either. The search was then repeated with PET-OMat as the potential. As the potential relaxes them, without DFT, the hops that it followed to a saddle cross the crystal in all three directions at 0.60 eV, which is at best an upper limit. That figure doesn't count as a value. As the potential relaxes it, a form of the interstitial has equivalent places 0.6 Å apart, which the search counts as one. No saddle was sought for the step between them, so if the path needs that step, the barrier may be higher. Halfway along, and roughly relaxed by the potential in the smaller cell, 3 hops whose saddles weren't reached lie at 0.40 eV, 0.46 eV and 0.47 eV. The search broke down there, so that is no result. Their bands had their highest images at 18.80 eV, 9.25 eV and 1.39 eV when given up, which is no result either. Every barrier, place, length and energy here, but the perfect crystal's, comes from structures that the learned potential relaxed and DFT didn't. Fixed settings of the search for hops, unless a run says otherwise: BFGS relaxes the defect's forms to 0.015 eV/Å or for 150 steps, whichever comes first. A band starts with 5 to 9 images between its ends, and has springs of 1 eV/Å² and the improved tangent. FIRE moves it to 0.3 eV/Å or for 25 steps, and then, with its top image climbing and looser limits for the others, to 0.04 eV/Å or for 80 steps. A band that passes a resting place is split there. A top image that hasn't settled is then moved on its own, by BFGS. A hop is given up if its ends relax to other places, if over 0.12 eV/Å is left on its top image, or if an atom jumps over 2.2 Å between images. In a larger cell BFGS relaxes each form and saddle to 0.01 eV/Å or for 110 steps, with a saddle kept from moving along its band. Any band still running 120 minutes into the search is stopped, and so is any relaxation at 180 minutes. Within one search, any second potential only recalculates the energies, with no atom moved, and its figures aren't given here."]}, "run_times": {"this_calculation": ["The learned potential PET-MAD, relaxations and nudged elastic bands for an interstitial's hops (65 atoms, at least 12 paths, minima and saddles relaxed again with 257 atoms): 34 min on 16 vCPUs (Intel Xeon).", "The learned potential PET-OMat, relaxations and nudged elastic bands for an interstitial's hops (65 atoms, at least 16 paths, minima and saddles relaxed again with 257 atoms): 29 min on 16 vCPUs (AMD EPYC).", "Together these used 17 vCPU-hours."]}}